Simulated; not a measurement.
{"step": "CHNC(CH3)NC* + O* → CNC(CH3)NC* + OH*", "face": "Ru(0001)", "about": "Part of a network of reactions for the thermal atomic layer deposition of Ru on itself. The slab was cut from the crystal at rev-vdW-DF2's lattice (a = 2.711, c = 4.276 Å), and is 6.4 Å thick, with its lowest 50% of atoms held. In rev-vdW-DF2's tests of this slab with Cl, CO and an adatom, a finer k-mesh than the energies' moved an energy of adsorption by up to 0.01 eV (0.5%), a wider cell (where the site was the same) by 0.01 eV (0.6%), and more held layers by 0.07 eV (3.3%), where the percentages are of those energies' mean size.", "method": "Plane-wave PAW DFT in our DFT code. rev-vdW-DF2 made the structures and vibrations, from starts that learned potentials proposed, and r²SCAN+rVV10, optB88-vdW and RPBE are single points on those structures. optB88-vdW is close kin to rev-vdW-DF2, so their agreement shows little, and RPBE has no dispersion, so it binds large fragments too weakly. A star marks what is adsorbed. Each fragment is alone in its cell on a clean face, where a film that grows is crowded and rough. Energies are electronic, with no zero-point energy unless they say so. The slab is Ru64, with its lowest 32 atoms held, in a cell of 1.02 nm² by 25 Å, with a dipole correction. Its k-mesh is 2×2 shifted for structures and 3×3 shifted for energies, which are extrapolated from a Gaussian smearing of 0.2 eV. Each energy had a search for lower electronic states. rev-vdW-DF2's also tested for a magnet, and the other methods have spin only where it found one. Wavenumbers are with the slab held still, so by the reduced mass the stretch of a bond to one of its atoms is too low, by up to about half where that atom is much the lighter. Reactants and products are each at their lowest found, and apart, from runs that aren't among those timed here. Atoms count as bonded within 1.22 times the sum of their covalent radii plus 0.1 Å, and hollows of different stacking aren't told apart.", "search": "The learned potential PET-MAD began 18 scans and 40 guesses with the bonds half made, and refined the lowest, which it also tried at 24 other places. Another learned potential climbed from 32 copies of the lowest tops. DFT tried 2 of the lowest paths, and a lower one may exist. Moves between sites and conformers are taken to be faster than the step. One calculator jumped between all these structures, which is the likely cause of any warning on its trajectory's energy.", "known_errors": ["Against 15 barriers of small molecules on Ru, Rh, Ir and NiAl, derived from measurements (three are those of functionals that match molecular beams, one of them RPBE), the mean absolute error was 0.41 eV (46% of the mean size) in rev-vdW-DF2, 0.50 (55%) in r²SCAN+rVV10, 0.35 (39%) in optB88-vdW and 0.16 (18%) in RPBE. On average rev-vdW-DF2 put the 7 from the gas 0.56 eV (77%) too low, the 5 splittings on the surface 0.29 eV (31%) too low and the 3 recombinations 0.28 eV (22%) too high. In rev-vdW-DF2, 29 differences between them of over 0.2 eV (0.87 on average) were 58% off, and 86% had the right sign. So rev-vdW-DF2 missed our pass mark (0.2 eV and 25%, with differences under 50% off and 85% right in sign). RPBE met it. Trends between faces are barely tested. No measured case had a halogen, a precursor or a large ligand, or was on Mo or a silicide.", "A random 162 steps were searched again on PET-MAD alone, about three times as hard and from another seed. In rev-vdW-DF2 its top was over 0.1 eV lower (about 14% of a typical barrier) in 24, and that much higher in 11. Only 10 of the lower ones were converged saddles that lead to the products, and those were at most 0.5 eV lower.", "As a test of the program alone, VASP made r²SCAN+rVV10 single points on the same structures for 1099 steps of smaller fragments without spin. Its barriers differed from our DFT code's by a mean 0.004 eV (0.6% of their mean size), and by at most 0.03."], "outcome": "The top is a saddle that was converged on DFT's forces, with a negative curvature along its mode. DFT relaxations from its two sides gave the structures before and after it. Those could stop at 0.05 eV/Å, so either may be a shelf and no true minimum.", "top_above_the_reactants_eV": {"rev-vdW-DF2": 1.65, "r²SCAN+rVV10": 1.59, "optB88-vdW": 1.76, "RPBE": 1.84, "range": "0.25 eV, 15% of their mean size (0.17 eV without RPBE)"}, "reaction_energy_eV": {"rev-vdW-DF2": 0.48, "r²SCAN+rVV10": 0.48, "optB88-vdW": 0.48, "RPBE": 0.3, "range": "0.18 eV, 41% of their mean size (0.00 eV without RPBE)", "signs": "agree"}, "rates": {"about": "By transition-state theory, at kT/h over the highest in free energy of the top and the two sides, with no tunnelling, diffusion or count of equivalent paths. Where two fragments meet, a constant is per site, and is to be multiplied by both coverages. The adsorbate's atoms vibrate harmonically on a rigid slab, with imaginary modes and those under 50 cm⁻¹ raised to that, which understates the entropy of what is loosely bound.", "°C": [200, 300, 400], "forward": {"rev-vdW-DF2_zero_point_change_to_the_top_eV": -0.17, "rev-vdW-DF2_prefactor_over_the_top_at_300_°C_per_s": "8.3e+12", "log10_rate_constant_per_s": {"rev-vdW-DF2": [-2.9, -0.1, 1.9], "r²SCAN+rVV10": [-2.2, 0.5, 2.4], "optB88-vdW": [-4.0, -1.0, 1.1], "RPBE": [-4.9, -1.7, 0.5], "range": [2.7, 2.2, 1.9], "range_without_RPBE": [1.8, 1.5, 1.3]}}, "backward": {"rev-vdW-DF2_zero_point_change_to_the_top_eV": -0.13, "rev-vdW-DF2_prefactor_over_the_top_at_300_°C_per_s": "7.7e+11", "log10_rate_constant_per_s": {"rev-vdW-DF2": [0.8, 2.7, 4.1], "r²SCAN+rVV10": [1.4, 3.2, 4.5], "optB88-vdW": [-0.4, 1.7, 3.2], "RPBE": [-3.1, -0.5, 1.3], "range": [4.5, 3.7, 3.2], "range_without_RPBE": [1.8, 1.5, 1.3]}}}, "in_rev-vdW-DF2": {"apart": {"CHNC(CH3)NC*": "C to 3 Ru; N to 1 Ru; C to 2 Ru", "O*": "O to 3 Ru", "CNC(CH3)NC*": "C to 3 Ru (×2)", "OH*": "O to 3 Ru"}, "along_the_path": {"before": {"eV_against_the_top_on_the_structures_mesh": -0.98, "parting_C9–H10_Å": 1.11, "forming_H10–O11_Å": 2.25, "bonded": "C to 3 Ru (×2); N to 1 Ru (×2); O to 3 Ru"}, "top": {"eV_against_the_top_on_the_structures_mesh": 0.0, "parting_C9–H10_Å": 1.48, "forming_H10–O11_Å": 1.3, "bonded": "C to 3 Ru (×2); N to 1 Ru (×2); H to 1 Ru; O to 3 Ru"}, "after": {"eV_against_the_top_on_the_structures_mesh": -1.05, "parting_C9–H10_Å": 4.22, "forming_H10–O11_Å": 0.97, "bonded": "C to 3 Ru (×2); N to 1 Ru (×2); O to 3 Ru"}}, "at_the_top": {"bonds_to_the_slab_Å": {"C1–Ru(s)": [2.0, 2.01, 2.1], "N2–Ru(s)": [2.3], "N8–Ru(s)": [2.28], "C9–Ru(s)": [2.0, 2.12, 2.18], "H10–Ru(s)": [1.93], "O11–Ru(s)": [2.03, 2.15, 2.18]}, "own_bonds_Å": {"C1–N2": 1.34, "N2–C3": 1.37, "C3–C4": 1.49, "C3–N8": 1.36, "N8–C9": 1.35}, "bader_charge_e": -1.69, "bader_charges_e": {"C1": 0.06, "N2": -1.1, "C3": 0.87, "C4": 0.04, "N8": -1.09, "C9": -0.04, "O11": -0.92}, "work_function_eV": {"clean": 5.3, "with_it": 4.93}, "d_band_centre_of_the_bonded_atoms_when_clean_eV": -1.46, "largest_move_of_a_slab_atom_Å": 0.12, "wavenumbers_cm-1": "1611i 74 138 144 225 256 267 274 292 317 387 443 458 497 526 558 610 704 776 831 960 992 1185 1208 1238 1319 1357 1388 1416 1419 2940 3009 3054", "structure_Å": "C1 0.00 0.00 1.31; N2 -0.90 -0.40 2.23; C3 -1.97 0.38 2.57; C4 -2.99 -0.22 3.46; H5 -3.09 -1.30 3.27; H6 -2.66 -0.10 4.51; H7 -3.96 0.28 3.35; N8 -2.12 1.70 2.26; C9 -1.25 2.32 1.41; H10 -0.63 3.61 1.78; O11 0.11 4.62 1.44; Ru(s) -1.44 -0.86 0.04; Ru(s) 0.03 1.57 0.08; Ru(s) 1.38 -0.83 0.10; Ru(s) -2.81 1.56 0.09; Ru(s) -1.43 3.94 0.06; Ru(s) 1.40 3.88 0.05; Ru(s) -0.03 6.25 0.06"}}, "run_times": ["a search for a fragment's poses with the learned potential PET-MAD (74 atoms): 486 s on 16 vCPUs (AMD EPYC).", "a search for a step's saddles with the learned potential PET-MAD (75 atoms): 1,590 s on 16 vCPUs (AMD EPYC).", "rev-vdW-DF2 search for a saddle and its ends in our DFT code, with the learned potential PET-MAD choosing the steps, 2 runs (75 atoms): 636 to 688 s each on 16 vCPUs (AMD EPYC).", "rev-vdW-DF2 relaxation of a slab in our DFT code (64 atoms): 29 s on 16 vCPUs (AMD EPYC).", "rev-vdW-DF2 single point on a slab in our DFT code, with a search for lower electronic states, 3 runs (64 to 75 atoms): 18 to 448 s each on 16 vCPUs (AMD EPYC).", "r²SCAN+rVV10 single point on a slab in our DFT code, with a search for lower electronic states, 2 runs (64 to 75 atoms): 115 to 234 s each on 16 vCPUs (AMD EPYC).", "optB88-vdW single point on a slab in our DFT code, with a search for lower electronic states, 2 runs (64 to 75 atoms): 35 to 77 s each on 16 vCPUs (AMD EPYC).", "RPBE single point on a slab in our DFT code, with a search for lower electronic states, 2 runs (64 to 75 atoms): 31 to 66 s each on 16 vCPUs (AMD EPYC).", "searches for saddles and their ends with a learned potential, and not DFT (75 atoms): 28 s on one shared H100.", "rev-vdW-DF2 force constants of an adsorbate by finite differences in our DFT code, 2 runs (75 atoms): 511 to 698 s each on 16 vCPUs (AMD EPYC)."]}